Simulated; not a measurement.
{"formula": "SrCa2P2", "space_group": "P-3m1", "property": "point defect", "of": {"defect": "Sr vacancy"}, "method": {"name": "HSE06 supercell at one k-point, with the atoms held where r²SCAN+rVV10 left them after a search in PBEsol, and corrected for its size", "program": "VASP 6.6.1, with our DFT code for the band gap and the permittivities, and pydefect 0.10.1 for the correction", "known_error": "This sort of defect wasn't checked systematically, but donors' levels deeper than 0.1 eV were 0.3 eV from measured ones on average, and anion vacancies' 0.5 eV; it binds localised holes less deeply than our study in r²SCAN, by up to 2 eV in the widest gaps."}, "notes": ["Charges from +2 to −2 were calculated, in a supercell of 50 atoms whose images lie 11.0 Å apart. There, at one mean-value k-point, away from Γ, VASP relaxed seven defect structures with PBEsol, and then, with r²SCAN+rVV10, the best at each charge that the defect held. A relaxation stops, often at its first step in the second functional, once it is predicted to gain under 4 meV more in the first or 8 meV in the second, and that gain is counted. One that runs out of steps may have up to 50 meV left. The size correction (after Kumagai and Oba) uses a static permittivity of 12.0 to 14.9 by axis.", "Only the nearest neighbours are listed, so longer bonds may be left out.", "The remaining notes are on the crystal's structure and ground state.", "The gap in r²SCAN+rVV10 is typically 20 to 30% too narrow, by our tests."], "caution": "Some of these results are doubtful; see the notes after them.", "values": {"host_band_gap_eV": 2.32, "stable_charges": [0, -1, -2], "further_charges_may_be_stable": true, "transition_levels": [{"charges": "0/-1", "above_valence_band_eV": null, "below_conduction_band_eV": null}, {"charges": "-1/-2", "above_valence_band_eV": null, "below_conduction_band_eV": null}]}, "structure": {"cell": {"a": 4.689, "c": 7.435}, "sites": [["Sr", "1a", 0, 0, 0], ["Ca", "2d", "1/3", "2/3", 0.3532], ["P", "2d", "1/3", "2/3", 0.7555]], "relaxed_in": "r²SCAN+rVV10", "starting_structure": "a calculated one from the Alexandria database"}, "ground_state": {"method": "r²SCAN+rVV10", "program": "our DFT code", "energy_above_hull_meV_per_atom": 0, "magnetic_order": "none"}, "notes_on_the_results": {"notes": ["VASP then ran HSE06 on two of the defect's structures and on the perfect cell, with the atoms held. Those are the states that were stable in r²SCAN or might become so, and the hybrid hasn't tested any other charge. The valence-band top is the perfect cell's highest level, moved by r²SCAN's step from its k-point to the true top, and the gap of 2.3 eV is HSE06's by our DFT code.", "A carrier is widely spread in the hybrid. In so small a cell its exchange with itself and the size correction then make its level too deep, so that isn't settled. In our tests such acceptors came out 0.15 to 0.35 eV deeper than measured.", "As the Fermi level rises through the gap, the defect's charge goes from 0 to −1, then −2. (0/−1) isn't settled: at a charge of 0, a further hole may well be held like the one before it, but this method can't show by how much. (−1/−2) isn't settled, and came out 0.37 eV above the valence-band top and 1.95 eV below the conduction-band bottom. It isn't known whether the defect can turn positive.", "Counting from the valence-band top, the study from r²SCAN+rVV10's energies, in the same gap, has (0/−1) not settled; (−1/−2) at 0.59 eV. That study's energy at a charge of −1 isn't plain r²SCAN's, whose self-interaction tends to spread a carrier. The trapped hole's energy is taken from its orbital, as calculated in the same structure without that carrier.", "At a charge of −2, one Ca atom nearby moves 1.3 Å towards the site, and then has 4 P at 2.80 to 2.94 Å, while 3 other Ca atoms move 1.2 to 1.3 Å towards the site. At a charge of −1, with one unpaired electron and 69% of the atoms' spin on two P, one Ca atom nearby moves 1.3 Å towards the site, and then has 4 P at 2.76 to 2.99 Å, while 3 other Ca atoms move 1.2 to 1.3 Å towards the site.", "At a charge of −1 a carrier has a wide orbital, which in so small a cell gains up to 0.09 eV too much by exchange with itself, so it may be bound that much less. With self-interaction taken out, the study in r²SCAN traps a hole 0.59 eV from the valence-band top, at a charge of −1. Methods can differ by half an eV or more on such a carrier, even on one structure.", "At a charge of +2 and 0 at least one starting structure didn't settle, or rearranged the whole cell, and is left out. At a charge of 0 or above, the vacancy's holes can bond the anions around it in many ways. So further starting structures brought those anions together, or moved one towards the empty site. The most promising new structures, if any, were also relaxed in r²SCAN+rVV10, and count where it finds them clearly lower. A still lower one isn't ruled out."]}, "run_times": {"this_property": ["Our DFT code, r²SCAN single point, 2 runs (5 atoms): 5 s (75 k-points) and 7 s (320 k-points) on 4 vCPUs (AMD EPYC).", "Our DFT code, r²SCAN single point with band energies, 2 runs (5 atoms, 75 k-points): 5 s (bands at 21 k-points) and 9 s (bands at 68 k-points) on 4 vCPUs (AMD EPYC).", "Our DFT code, HSE06 single point with band energies (5 atoms, 75 k-points, bands at 4 k-points): 29 s on 16 vCPUs (AMD EPYC).", "Our DFT code, r²SCAN single point with band energies (5 atoms, 144 k-points, bands at 4 k-points): 7 s on 4 vCPUs (AMD EPYC).", "Our DFT code, r²SCAN DFPT Γ-point phonons, permittivity and Born charges with their ground state (5 atoms, 144 k-points, further k-points of its own for the field's response): 12 s on 16 vCPUs (AMD EPYC).", "pydefect, finite-size charge corrections, 15 runs: 2 to 3 s each on 4 vCPUs (AMD EPYC), summing to 37 s.", "Its runs, timed or not, include those on the perfect crystal, and the semilocal search for the defect's structures."]}}